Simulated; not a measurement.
{"formula": "Mg3MnS4", "space_group": "P2/c", "property": "magnetic ordering temperature, exchange couplings and magnons", "method": {"name": "r²SCAN fit to collinear orders' energies, with a classical Monte Carlo", "program": "The DFT code and UppASD 6.0.2", "known_error": "On insulators in our tests, it came within a quarter of the measured ordering temperature for 8 of 17, and was mostly too high."}, "notes": ["The couplings are from the energies of collinear orders, with the relaxed crystal held. 17 runs were made, in cells of up to 32 atoms. The k-meshes have 18 to 36 points.", "The magnons are from linear spin-wave theory without anisotropy.", "The Curie–Weiss temperature is much rougher than an ordering temperature, and can have the wrong sign where couplings compete.", "A coupling's neighbours are the number of such pairs that an atom of its first site has, on average.", "With the same couplings, quantum spins S would have mean-field and Curie–Weiss temperatures (S + 1)/S times as large as these classical ones.", "For Cr, Mn, Fe and Ni, r²SCAN's couplings are about 1.2 to 2.2 times too strong (judging by Alaei et al., arXiv:2504.15764). Classical spins order too low, which partly hides that in the temperature.", "The remaining notes are on the crystal's structure and ground state.", "r²SCAN can choose the wrong magnetic order, or give one to a crystal that really has none."], "caution": "Some of these results are doubtful; see the notes after them.", "values": {"neel_temperature_K": 24, "mean_field_temperature_K": 35, "curie_weiss_temperature_K": -55, "model_keeps_the_order": true, "magnon_bandwidth_meV": 4.3, "fastest_magnon_speed_km_per_s": 2.3, "slowest_magnon_speed_km_per_s": 1.4, "mean_spins_with_what_they_induce_μB": {"Mn": 5.0}, "chief_couplings": [{"pair": "Mn–Mn", "distance_Å": 3.69, "neighbours": 2, "spins": "opposed", "J_meV": -2.45}, {"pair": "Mn–Mn", "distance_Å": 6.37, "neighbours": 6, "spins": "33% opposed", "J_meV": {"from": -0.75, "to": -0.5}}, {"pair": "Mn–Mn", "distance_Å": 7.36, "neighbours": 4, "spins": "opposed", "J_meV": -1.38}]}, "structure": {"cell": {"a": 6.371, "b": 7.359, "c": 6.372, "beta": 109.46}, "sites": [["Mg", "2e", 0, 0.1249, 0.25], ["Mg", "2e", 0, 0.6254, 0.25], ["Mg", "2f", 0.5, 0.3746, 0.25], ["Mn", "2f", 0.5, 0.8741, 0.25], ["S", "4g", 0.2502, 0.3751, 0.4999], ["S", "4g", 0.2503, 0.1247, 0.0001]], "relaxed_in": "r²SCAN", "starting_structure": "a calculated one from the Alexandria database"}, "ground_state": {"method": "r²SCAN", "program": "dft", "energy_above_hull_meV_per_atom": 19, "magnetic_order": "antiferromagnetic"}, "notes_on_the_results": {"notes": ["They are fitted to E = −Σ J e·e over pairs of unit vectors, so a positive J favours parallel spins. There are 7 couplings, out to 7.4 Å, which take in those of longer bonds. Of the couplings, 1 is too small to tell from none, and taken as none. The fit misses the energies by 0.62 meV per spin, where those energies span 12 meV per spin. So large a misfit could hide weak couplings that matter, so the results are rough.", "All of one atom's couplings add up to: Mn +9.13 meV. In such a sum each counts as positive where it favours this order. In the model, parallel spins lie 12 meV per spin above this order, with the structure held.", "In the model this order is stable against every small turn, so no spiral, canting or other order lies lower.", "The remaining notes are on the crystal's structure and ground state.", "Without a U, the gap in r²SCAN of a compound with moments on an open d shell can be several times too narrow."]}, "run_times": {"this_property": ["r²SCAN single point, 15 runs (32 atoms, spin-polarised): from 9 s (18 k-points) to 16 s (24 k-points) on 16 vCPUs (AMD EPYC), summing to 3.0 min.", "r²SCAN single point, 2 runs (16 atoms, 36 k-points, spin-polarised): 13 to 20 s each on 4 vCPUs (AMD EPYC).", "UppASD, classical Heisenberg Monte Carlo temperature scan with the model's ground state and spin waves (4 spins and 24 couplings per cell, supercells of some thousands of spins): 24 s on 16 vCPUs (AMD EPYC).", "Together these used 57 vCPU-minutes."]}}